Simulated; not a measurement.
{"material": "amorphous SiO₂/largely crystalline HfO₂ with an oxide layer of 75% Nb and 25% Sr", "family": "dipole layers between amorphous silica and largely crystalline hafnia", "design": {"dopant": "Sr", "codopant": "Nb", "share": 75}, "added_cations_1e14_per_cm2": {"Nb": 5.44, "Sr": 1.81}, "method": "Learned potentials made this structure. NEP89 quenched the two films, and PET-MAD relaxed them, and then, with every mass set to 25 u, melted the middle of the stack at 5000 K, held it at 3200 K for 4.5 ps, cooled it to 1400 K in 9 ps and then to 100 K, and relaxed it. r²SCAN at 500 eV (PAW, Γ point, dipole correction) then relaxed it for up to 12 steps, towards 0.12 eV/Å. Atoms tagged 0 stayed where the potentials put them, and those tagged 2 moved as one body. The undoped stacks' and crystalline oxides' values were calculated beforehand in the DFT code, with the same PAW files. A threshold shift is the vacuum step of a blank, which is the same stack with a layer of HfO₂, less this stack's.", "check_against_measurements": "This method missed its check: for six elements, differences between mean shifts were 0.32 V off, where 0.25 was allowed and predicting no change gives 0.44. That supports a large change's direction, and not its size. The other quantities are unchecked. No measured shift was compared for Nb. Measured with Sr alone, in other stacks: the most negative of five caps of unknown dose (Kirsch et al., Applied Physics Letters, 2008), whose shifts were 0.25 to 0.6 V in size (Sivasubramani et al., VLSI Symposium 2007).", "limits": "There is no silicon channel, gate metal or fixed charge, and the layer was put at the interface by hand. The potentials have no explicit long-range electrostatics. PET-MAD's energies favour large dipoles more than r²SCAN's do, so it probably exaggerates differences between layers. The slab's free faces can set its gap. The melt's height is fixed by an assumed volume for each oxide, which the added thickness mostly repeats.", "note": "This is one small glass. Its step scatters from glass to glass by 0.6 to 1.2 V, depending on the layer, so only the mean of many is a prediction. A state's shares are as the DFT code divides it among the atoms, and another division would give other shares.", "zero_of_the_shifts": "The blank only adds HfO₂ to HfO₂, which should shift nothing, yet its vacuum step lies 0.26 ± 0.05 V from that of the stack with no layer, for an unknown cause. So the zero of these shifts is unsure by about that much, and those from the blank were mostly more negative than the measured ones.", "threshold_shift_of_all_cells_V": {"mean": -0.516, "standard_error": 0.071, "cells": 128, "mean_from_the_stack_with_no_layer": -0.252}, "r2SCAN": {"vacuum_step_hafnia_less_silica_eV": -1.458, "slab_gap_eV": 3.59, "highest_filled_state_shares": {"O": 0.95, "Si": 0.0, "Hf": 0.05, "Nb": 0.0, "Sr": 0.0}, "lowest_empty_state_shares": {"O": 0.34, "Si": 0.0, "Hf": 0.03, "Nb": 0.62, "Sr": 0.01}, "threshold_shift_V": 0.182, "largest_force_left_eV_per_angstrom": 0.144, "dopants": {"Nb": {"effective_coordination_number": 4.6, "oxygen_bond_angstrom": 1.903, "share_of_its_oxygens_on_Si": 0.48, "share_of_its_oxygens_on_Hf": 0.32}, "Sr": {"effective_coordination_number": 5.38, "oxygen_bond_angstrom": 2.539, "share_of_its_oxygens_on_Si": 0.3, "share_of_its_oxygens_on_Hf": 0.5}}, "Si_O_Si_bridges": 41, "oxygens_on_one_Si": 14, "O_O_bonds": 0}, "structure_from_the_learned_potentials": {"cell_angstrom": [10.5, 10.5, 30.0], "elements": "O O O O O O Si O Si Si Si O O O O O Si Si Si O O O O O O Si Si Si O O O Si O O O O Si O O O O Si O O O O Si Si O O Si Si O O Si O O O O O Si Si Si Si O O O Si O O O Si O O Hf O O Hf Hf Hf O O O Hf O O O O Hf O O O Hf O O Hf O O O O Hf O Hf O O Hf O O O O O O Hf Hf Hf O Hf Hf O O O Hf Hf O Hf O O O Hf O Hf O O O O O O O O Hf Hf O O Hf Nb O Nb O O Nb O Nb Sr O O O O O O O O O Nb O O O O Sr Nb", "tags": "0100011001001011101011011001110111101000011011110111000011000001101010102222111211211221221221212221112212222111221111111222111212112121212222111111111111111111111111111", "positions_angstrom": [[2.609, 7.785, 8.459], [9.572, 6.457, 12.054], [5.663, 5.964, 8.676], [4.306, 8.141, 6.511], [8.296, 1.01, 6.347], [8.23, 8.662, 12.16], [7.422, 2.117, 13.296], [8.242, 5.737, 7.671], [5.286, 4.387, 8.61], [3.631, 5.349, 15.485], [10.488, 8.053, 6.625], [6.395, 3.799, 7.6], [5.219, 3.792, 10.116], [2.153, 3.563, 5.891], [7.493, 2.534, 10.444], [1.2, 9.728, 9.702], [2.56, 4.672, 11.66], [8.825, 5.439, 6.184], [1.268, 8.149, 9.316], [3.838, 4.085, 7.948], [5.103, 1.206, 10.468], [3.588, 5.935, 11.874], [0.274, 1.742, 6.18], [7.604, 4.916, 11.396], [3.199, 3.359, 12.389], [6.728, 1.001, 6.678], [0.624, 3.317, 6.425], [3.775, 9.568, 14.321], [7.711, 7.079, 9.931], [8.692, 2.958, 12.68], [6.477, 1.127, 8.305], [5.841, 0.179, 9.442], [1.215, 5.18, 12.38], [7.016, 10.012, 10.331], [5.994, 2.614, 12.548], [6.797, 8.0, 7.695], [0.751, 3.416, 9.586], [1.538, 8.068, 6.107], [9.853, 0.628, 8.375], [2.889, 5.972, 6.435], [6.051, 10.086, 6.254], [4.434, 6.874, 12.924], [0.961, 1.84, 9.954], [4.785, 4.361, 5.531], [4.264, 0.567, 13.873], [2.044, 4.235, 10.172], [5.912, 2.558, 10.894], [0.138, 0.45, 9.768], [9.567, 6.902, 5.887], [9.859, 3.846, 10.334], [8.123, 10.123, 11.522], [0.637, 6.673, 12.098], [9.976, 4.324, 5.855], [4.895, 9.647, 8.575], [7.15, 6.618, 8.488], [6.222, 2.207, 5.694], [2.26, 9.82, 14.87], [1.176, 7.303, 10.695], [7.487, 4.775, 5.422], [0.604, 3.731, 7.979], [3.409, 4.463, 6.414], [5.507, 8.925, 7.257], [6.265, 3.812, 5.98], [8.512, 3.604, 11.189], [3.86, 8.402, 13.198], [0.049, 7.833, 8.276], [7.329, 2.15, 14.88], [2.859, 7.511, 6.875], [9.543, 0.177, 10.938], [9.984, 9.557, 6.276], [1.581, 8.107, 16.627], [9.77, 0.587, 6.768], [8.857, 3.606, 22.564], [1.864, 8.857, 22.571], [7.107, 10.271, 23.05], [3.607, 1.211, 24.578], [0.115, 4.734, 20.936], [3.618, 0.821, 19.254], [1.839, 3.285, 20.466], [5.359, 2.358, 24.152], [1.788, 7.065, 18.956], [0.035, 2.212, 20.676], [3.613, 8.902, 24.53], [0.018, 0.761, 19.204], [5.833, 7.654, 18.381], [1.86, 6.135, 22.762], [7.11, 6.462, 24.574], [0.118, 7.442, 20.774], [7.109, 5.02, 23.048], [1.86, 3.607, 22.567], [10.017, 5.86, 15.962], [5.362, 3.604, 22.565], [3.608, 10.27, 23.053], [7.111, 7.434, 20.6], [8.859, 8.855, 22.568], [7.239, 6.004, 19.064], [0.111, 6.461, 24.576], [5.358, 0.883, 22.764], [7.11, 1.212, 24.574], [8.796, 1.949, 18.821], [0.092, 5.97, 19.339], [1.774, 4.596, 18.916], [8.858, 2.358, 24.149], [3.61, 3.653, 24.524], [3.78, 7.425, 20.33], [1.861, 7.606, 24.154], [1.86, 0.885, 22.763], [0.109, 1.213, 24.576], [3.611, 6.46, 24.574], [5.3, 9.972, 18.969], [8.819, 9.958, 18.981], [3.578, 4.745, 20.827], [0.109, 10.272, 23.052], [3.61, 5.02, 23.048], [8.887, 8.574, 20.432], [7.257, 8.403, 16.166], [5.379, 3.436, 20.444], [3.444, 5.815, 18.994], [8.897, 4.703, 18.965], [1.834, 9.781, 18.828], [3.654, 2.251, 20.7], [5.36, 7.607, 24.15], [1.859, 2.358, 24.152], [0.108, 8.903, 24.527], [5.425, 8.57, 20.451], [3.566, 9.971, 20.871], [7.143, 4.766, 20.874], [8.859, 0.882, 22.762], [1.899, 8.519, 20.429], [5.358, 8.855, 22.565], [7.136, 0.78, 19.247], [7.086, 9.997, 20.89], [5.36, 6.132, 22.759], [3.425, 0.465, 17.175], [7.107, 8.904, 24.524], [5.38, 2.051, 18.82], [7.109, 3.655, 24.526], [7.086, 2.231, 20.701], [0.106, 3.654, 24.523], [0.109, 5.022, 23.049], [8.86, 7.607, 24.153], [8.86, 6.134, 22.762], [0.155, 9.982, 20.846], [8.82, 3.345, 20.45], [5.837, 9.134, 17.102], [3.928, 5.7, 17.017], [0.769, 7.115, 15.261], [7.738, 6.324, 14.039], [0.263, 0.418, 16.997], [7.724, 6.801, 11.819], [4.63, 9.052, 15.643], [8.282, 6.748, 15.671], [8.663, 0.016, 15.546], [8.983, 7.205, 18.843], [5.872, 7.06, 12.248], [5.444, 4.854, 18.966], [7.317, 5.69, 16.934], [2.089, 5.664, 15.166], [4.534, 6.162, 14.39], [1.944, 2.075, 14.586], [4.133, 3.751, 15.24], [9.649, 8.224, 15.282], [3.504, 2.369, 13.977], [6.793, 0.275, 17.158], [7.699, 0.554, 12.818], [1.83, 1.81, 19.009], [1.045, 7.545, 13.41], [6.205, 3.408, 16.7], [1.868, 10.035, 16.751]]}, "structure_after_r2SCAN": {"cell_angstrom": [10.5, 10.5, 30.0], "elements": "O O O O O O Si O Si Si Si O O O O O Si Si Si O O O O O O Si Si Si O O O Si O O O O Si O O O O Si O O O O Si Si O O Si Si O O Si O O O O O Si Si Si Si O O O Si O O O Si O O Hf O O Hf Hf Hf O O O Hf O O O O Hf O O O Hf O O Hf O O O O Hf O Hf O O Hf O O O O O O Hf Hf Hf O Hf Hf O O O Hf Hf O Hf O O O Hf O Hf O O O O O O O O Hf Hf O O Hf Nb O Nb O O Nb O Nb Sr O O O O O O O O O Nb O O O O Sr Nb", "tags": "0100011001001011101011011001110111101000011011110111000011000001101010102222111211211221221221212221112212222111221111111222111212112121212222111111111111111111111111111", "positions_angstrom": [[2.609, 7.785, 8.459], [9.655, 6.32, 11.862], [5.663, 5.964, 8.676], [4.306, 8.141, 6.511], [8.296, 1.01, 6.347], [8.308, 8.605, 12.152], [7.45, 2.061, 13.212], [8.242, 5.737, 7.671], [5.286, 4.387, 8.61], [3.441, 5.15, 15.162], [10.488, 8.053, 6.625], [6.395, 3.799, 7.6], [5.238, 3.76, 10.092], [2.153, 3.563, 5.891], [7.51, 2.483, 10.394], [1.234, 9.738, 9.666], [2.677, 4.671, 11.415], [8.825, 5.439, 6.184], [1.279, 8.158, 9.301], [3.838, 4.085, 7.948], [5.126, 1.169, 10.464], [3.722, 5.921, 11.45], [0.274, 1.742, 6.18], [7.594, 4.86, 11.328], [3.34, 3.341, 12.076], [6.728, 1.001, 6.678], [0.624, 3.317, 6.425], [3.634, 9.489, 13.888], [7.711, 7.062, 9.932], [8.716, 2.914, 12.62], [6.477, 1.127, 8.305], [5.86, 0.154, 9.432], [1.409, 5.165, 12.268], [7.04, 9.946, 10.288], [6.025, 2.588, 12.5], [6.797, 8.0, 7.695], [0.745, 3.388, 9.553], [1.538, 8.068, 6.107], [9.853, 0.628, 8.375], [2.889, 5.972, 6.435], [6.051, 10.086, 6.254], [4.412, 6.812, 12.634], [0.98, 1.826, 9.956], [4.785, 4.361, 5.531], [4.188, 0.461, 13.456], [2.041, 4.249, 9.999], [5.935, 2.529, 10.853], [0.158, 0.44, 9.751], [9.567, 6.902, 5.887], [9.865, 3.813, 10.302], [8.156, 10.046, 11.464], [0.7, 6.601, 12.022], [9.976, 4.324, 5.855], [4.895, 9.647, 8.575], [7.15, 6.618, 8.488], [6.222, 2.207, 5.694], [2.113, 9.786, 14.386], [1.234, 7.335, 10.681], [7.487, 4.775, 5.422], [0.604, 3.731, 7.979], [3.409, 4.463, 6.414], [5.507, 8.925, 7.257], [6.265, 3.812, 5.98], [8.518, 3.56, 11.136], [3.779, 8.325, 12.773], [0.049, 7.833, 8.276], [7.354, 2.041, 14.784], [2.859, 7.511, 6.875], [9.571, 0.13, 10.912], [9.984, 9.557, 6.276], [1.878, 8.011, 16.197], [9.77, 0.587, 6.768], [8.638, 3.385, 22.073], [1.645, 8.636, 22.08], [6.888, 10.05, 22.559], [3.388, 0.99, 24.088], [-0.095, 4.536, 20.388], [3.395, 0.639, 18.794], [1.598, 3.113, 19.977], [5.14, 2.137, 23.661], [1.574, 6.878, 18.44], [-0.19, 1.996, 20.214], [3.394, 8.681, 24.039], [-0.195, 0.58, 18.728], [5.632, 7.441, 17.984], [1.641, 5.914, 22.271], [6.891, 6.241, 24.083], [-0.136, 7.23, 20.164], [6.89, 4.8, 22.557], [1.641, 3.386, 22.076], [10.047, 5.806, 16.35], [5.143, 3.383, 22.074], [3.389, 10.049, 22.562], [6.884, 7.233, 20.203], [8.64, 8.634, 22.077], [6.972, 5.79, 18.705], [-0.109, 6.241, 24.085], [5.138, 0.663, 22.273], [6.89, 0.991, 24.083], [8.578, 1.75, 18.351], [-0.156, 5.756, 18.669], [1.592, 4.395, 18.405], [8.639, 2.138, 23.658], [3.391, 3.432, 24.033], [3.541, 7.227, 19.886], [1.642, 7.385, 23.663], [1.64, 0.664, 22.272], [-0.111, 0.992, 24.086], [3.392, 6.239, 24.084], [5.023, 9.751, 18.456], [8.617, 9.757, 18.498], [3.345, 4.534, 20.371], [-0.11, 10.051, 22.561], [3.39, 4.8, 22.557], [8.659, 8.353, 19.933], [7.109, 8.147, 15.766], [5.155, 3.196, 19.993], [3.222, 5.627, 18.573], [8.621, 4.496, 18.517], [1.724, 9.615, 18.321], [3.428, 2.047, 20.233], [5.141, 7.386, 23.659], [1.64, 2.137, 23.661], [-0.111, 8.682, 24.036], [5.185, 8.376, 19.976], [3.36, 9.767, 20.398], [6.913, 4.543, 20.432], [8.64, 0.661, 22.271], [1.661, 8.317, 19.913], [5.138, 8.635, 22.074], [6.932, 0.58, 18.784], [6.843, 9.792, 20.388], [5.141, 5.912, 22.268], [3.209, 0.522, 16.671], [6.888, 8.683, 24.033], [5.184, 1.824, 18.375], [6.89, 3.434, 24.035], [6.88, 2.019, 20.24], [-0.113, 3.433, 24.032], [-0.11, 4.801, 22.558], [8.641, 7.386, 23.662], [8.641, 5.913, 22.271], [-0.032, 9.763, 20.338], [8.617, 3.14, 19.981], [5.663, 8.895, 16.67], [3.818, 5.592, 16.641], [0.783, 6.921, 15.231], [8.024, 6.118, 13.949], [0.1, 0.283, 16.552], [7.805, 6.721, 11.805], [4.453, 8.962, 15.224], [8.287, 6.56, 15.652], [8.539, -0.237, 15.206], [8.652, 7.026, 18.307], [5.961, 6.983, 12.287], [5.212, 4.624, 18.546], [7.107, 5.456, 16.601], [1.85, 5.314, 14.992], [4.22, 6.036, 14.044], [1.808, 2.006, 14.057], [4.004, 3.586, 14.935], [9.683, 8.027, 15.297], [3.426, 2.249, 13.613], [6.599, 0.021, 16.721], [7.7, 0.498, 12.728], [1.602, 1.629, 18.561], [0.992, 7.412, 13.393], [6.045, 3.235, 16.393], [1.752, 9.994, 16.266]]}, "run_times": ["melt and quench of 2 cells with the learned potential PET-MAD, 64 runs (169 atoms): 2,205 to 4,944 s each on 4 vCPUs (AMD EPYC, Intel Xeon).", "r²SCAN relaxation, 128 runs (169 atoms): 111 to 1,099 s each on 16 vCPUs (AMD EPYC, Intel Xeon).", "HSE06 single point, 4 runs (169 atoms): 455 to 618 s each on 16 vCPUs (AMD EPYC)."]}